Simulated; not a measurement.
{"formula": "Pb2B2O5", "space_group": "P1", "property": "band gap", "method": {"name": "HSE06, without phonons or spin–orbit coupling, but for the values that name the coupling", "program": "dft", "known_error": "In our tests on 150 semiconductors to which it gave 1 to 4 eV, HSE06 missed the measured gap by 0.3 eV on average, and was up to about 1 eV too narrow in ionic ones."}, "notes": ["The change that spin–orbit coupling makes to the gap is from HSE06 made self-consistent with it.", "In our tests on 16 gaps under 4 eV, HSE06 with the coupling was 0.2 eV narrower than measured on average, and it can be 1 eV narrower in an ionic crystal.", "Coordinates of k are in the reciprocal axes of the conventional cell."], "structure": {"cell": {"a": 6.999, "b": 7.243, "c": 7.843, "alpha": 76.39, "beta": 76.63, "gamma": 73.66}, "sites": [["Pb", "1a", 0, 0, 0], ["Pb", "1a", 0.0168, 0.0841, 0.4871], ["Pb", "1a", 0.1926, 0.5564, 0.328], ["Pb", "1a", 0.566, 0.9541, 0.8559], ["Pb", "1a", 0.6642, 0.4707, 0.6621], ["Pb", "1a", 0.7514, 0.4872, 0.1711], ["B", "1a", 0.0431, 0.6396, 0.7983], ["B", "1a", 0.1895, 0.3099, 0.6991], ["B", "1a", 0.2023, 0.3453, 0.0069], ["B", "1a", 0.4906, 0.8596, 0.3942], ["B", "1a", 0.5234, 0.1634, 0.1583], ["B", "1a", 0.53, 0.1572, 0.4825], ["O", "1a", 0.0334, 0.2586, 0.0983], ["O", "1a", 0.0455, 0.1889, 0.7305], ["O", "1a", 0.0782, 0.5215, 0.6735], ["O", "1a", 0.117, 0.562, 0.9557], ["O", "1a", 0.305, 0.266, 0.8427], ["O", "1a", 0.3255, 0.2877, 0.5236], ["O", "1a", 0.3445, 0.3235, 0.1262], ["O", "1a", 0.4699, 0.9702, 0.2272], ["O", "1a", 0.4866, 0.6675, 0.4335], ["O", "1a", 0.5153, 0.9504, 0.5223], ["O", "1a", 0.614, 0.2102, 0.2933], ["O", "1a", 0.6627, 0.1712, 0.5965], ["O", "1a", 0.6709, 0.1463, 0.9938], ["O", "1a", 0.9023, 0.4318, 0.407], ["O", "1a", 0.9314, 0.8271, 0.7695]], "relaxed_in": "r²SCAN", "starting_structure": "a calculated one from the Materials Project"}, "values": {"band_gap_eV": 3.76, "gap_type": "indirect", "valence_top_at": "zone-boundary point k = (0.5, 0.5, 0.5)", "conduction_bottom_at": "zone-boundary point k = (0, 0.5, 0)", "least_direct_gap_eV": 3.91, "least_direct_gap_at": "zone-boundary point k = (0, 0.5, 0)", "band_gap_with_spin_orbit_eV": 3.63, "least_direct_gap_with_spin_orbit_eV": 3.76}, "ground_state": {"method": "r²SCAN", "program": "dft", "energy_above_hull_meV_per_atom": 0, "band_gap_eV": 3.1, "band_gap_with_spin_orbit_eV": 2.96, "magnetic_order": "none"}, "run_times": {"this_property": ["HSE06 single point with band energies, 2 runs (27 atoms): 41 s (12 k-points, bands at 2 k-points) and 73 s (18 k-points, bands at 7 k-points) on 16 vCPUs (AMD EPYC).", "HSE06+SOC single point with band energies (27 atoms, 12 k-points, bands at 2 k-points): 3.8 min on 32 vCPUs (AMD EPYC).", "Together these used 2.5 vCPU-hours."]}}